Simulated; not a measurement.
{"formula": "Mg4Au5In", "space_group": "P4/mmm", "property": "optical response and colour of a metal", "method": {"name": "r²SCAN", "program": "dft", "known_error": "In our tests on 21 metals, its reflectance near 633 nm missed the measured one by 4 percentage points in the median, but by 19 to 28 in copper, TiN and AuAl₂, and in an earlier test by 38 in VN."}, "notes": ["The spectrum is that of independent particles, without local fields or spin–orbit coupling. The free electrons' damping isn't calculated, but taken as 0.1 eV. The transitions between bands are smeared by 0.1 eV, and their lifetimes, which would smooth peaks and dips, are left out.", "A reflectance is a flat surface's at normal incidence, and the colour is that of its mirror reflection in daylight. They and ε are means over polarisations. The film is free-standing and has that mean ε, and the sunlight is AM1.5G. The sphere is far smaller than the wavelength, and a value for a range is a mean over photon energy.", "r²SCAN puts the filled d bands of Au too high, so any transitions from them begin too low, in a true metal by some tenths of an eV.", "The lowest plasmon is taken as the first energy at which ε₁ rises through zero with an ε₂ under 2, or under 5 if that zero is sharp."], "structure": {"cell": {"a": 3.307, "c": 16.486}, "sites": [["Mg", "2g", 0, 0, 0.0979], ["Mg", "2g", 0, 0, 0.2927], ["Au", "1c", 0.5, 0.5, 0], ["Au", "2h", 0.5, 0.5, 0.1957], ["Au", "2h", 0.5, 0.5, 0.3861], ["In", "1b", 0, 0, 0.5]], "relaxed_in": "r²SCAN", "starting_structure": "a calculated one from the Alexandria database"}, "values": {"unscreened_plasma_energy_of_free_electrons_eV": 7.49, "least_unscreened_plasma_energy_over_polarisations_eV": 6.89, "polarisation_of_plasmon_and_onset": "across c", "lowest_plasmon_eV": null, "interband_onset_eV": null, "reflectance_percent": {"450 nm": 85, "550 nm": 86, "633 nm": 86, "650 nm": 86}, "permittivity_at_633_nm": {"ε1": -30, "ε2": 15}, "interband_ε2": {"0.5 eV": 120, "0.75 eV": 53, "1 eV": 34, "1.25 eV": 35, "1.5 eV": 35, "2 eV": 13, "3 eV": 3.6, "5 eV": 2.8}, "plasmonic_quality_−ε1/ε2_at_633_nm": 2.0, "colour_CIELAB": {"L*": 94, "a*": 0, "b*": 1, "C*": 1}, "sunlight_absorbed_by_an_opaque_piece_percent": 15, "daylight_through_a_10_nm_film_percent": 22, "width_of_hyperbolic_range_eV": 0.0, "absorption_of_a_small_sphere_in_water_um2_per_um3": {"400 to 700 nm": 8.0, "700 to 1350 nm": 1.9}, "mean_interband_ε2_from_800_to_2500_nm": 47}, "ground_state": {"method": "r²SCAN", "program": "dft", "energy_above_hull_meV_per_atom": 23, "magnetic_order": "none"}, "notes_on_the_results": {"notes": ["The free electrons' plasma energy is 7.49 eV (7.8 across c and 6.9 along c). The plasmon is given for light polarised across c, where the crystal conducts best. That polarisation's ε₁ first rises through zero at 8.33 eV, but with an ε₂ of 2.0 that is too damped to count as a plasmon. With such a loss a zero counts only if its width is under a fifth of its energy, and this one's width is more than that energy. That polarisation has no plasmon up to 21 eV.", "Up to 8 eV, the mean ε₂ of the transitions between bands has a local peak of 3.2 at 6.0 eV. For light polarised across c, the ε₂ of the transitions between bands is already over 1 at 0.3 eV, the lowest energy that is looked at, so no onset is given.", "At 633 nm, depending on the polarisation, it reflects 87% across c and 84% along c, a contrast of 2 points by the unrounded values.", "Between 0.5 and 5 eV, a small sphere of it in water absorbs with its most prominent peak at 4.38 eV, where its cross-section for each volume is 192 μm² per μm³ and ε is −3.3 + 2.0i for the polarisation that absorbs most. The sphere's plasmon needs ε₁ near −3.5 and a small ε₂.", "From 7.84 eV to 7.97 eV, ε₁ is negative for one polarisation and positive for another. But to count as hyperbolic it has to be larger in size than ε₂ in both, and no such range is 0.05 eV wide. Within that stretch it comes nearest at 7.92 eV, where ε is −0.16 + 2.1i across c and 0.03 + 2.2i along c."]}, "run_times": {"this_property": ["r²SCAN single point with independent-particle optics (10 atoms, 324 k-points, 162-point k-mesh for the optics, 131 bands, k·p interpolation between the k-points): 71 s on 4 vCPUs (AMD EPYC)."]}}